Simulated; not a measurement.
{"formula": "BiAlS2", "space_group": "C2/c", "property": "lattice thermal conductivity", "of": {"temperature_K": 600}, "method": {"name": "the phonons' Boltzmann equation by relaxation times, with three-phonon and isotope scattering but none by electrons, and wave-like tunnelling between branches, on forces from r²SCAN", "program": "The DFT code and phono3py 4.13, with our own scripts for the force constants", "known_error": "In our tests near 300 K, some in PBEsol, crystals that were too anharmonic for this method or had imaginary modes came out at 0.3 to 4 times the measured value."}, "notes": ["The crystal is taken as perfectly ordered, and any mixing of its elements on one kind of site, as in a solid solution, would usually lower the conductivity, and greatly if their masses differ widely.", "In r²SCAN the crystal has no gap, or one of under 0.1 eV. Heat that electrons carry, which is most of a good metal's, is left out, and so is their scattering of phonons. In our test, InAs, InSb and black phosphorus, whose calculated gaps are under 0.1 eV, came within 13% of their measured conductivities. Cu, TiC and θ-TaN came within 15% of the lattice's part in published calculations that have that scattering, but W was 4 times as high. Al was about 2 to 3.5 times as high as published even without it. TiN, HfN, TaC and NbC, which were checked for their high values, were 4 to 9 times as high as published lattice parts.", "The supercells' electrons are smeared by 0.2 eV, which weakens any anomaly that comes from the Fermi surface.", "Wavevectors q are in the reciprocal axes of the conventional cell.", "The vibrations are calculated without spin–orbit coupling, which can shift them with such heavy atoms."], "caution": "Some of these results are doubtful; see the notes after them.", "values": {"conductivity_W_per_m_K": null}, "structure": {"cell": {"a": 16.517, "b": 3.513, "c": 6.126, "beta": 97.52}, "sites": [["Bi", "4e", 0, 0.1985, 0.25], ["Al", "4c", 0.25, 0.25, 0], ["S", "8f", 0.1708, 0.2441, 0.3052]], "relaxed_in": "r²SCAN", "starting_structure": "a calculated one from the Alexandria database"}, "ground_state": {"method": "r²SCAN", "program": "dft", "energy_above_hull_meV_per_atom": 29, "magnetic_order": "none"}, "notes_on_the_results": {"notes": ["The conductivity isn't settled, since the fitted force constants give imaginary phonons, among them one of 13i cm⁻¹ at q = (1/2, 1/2, 1/2) (in the Brillouin zone of C2/c), with 100% of its kinetic energy on Bi, so the crystal may be unstable at 0 K in this method, though the error from the fit or the k-points can be as large in a soft mode.", "With the imaginary modes simply left out, phono3py gives 3.0 W/(m K) at 600 K, as a mean over directions, with principal values from 1.6 to 3.8. That is by relaxation times and tunnelling, and without four-phonon scattering. It may be far off, and counts as no value. In our test in DFT, five real crystals with modes of up to 110i cm⁻¹ came out at 0.3 to 1.9 times their measured conductivities.", "A separate calculation of its harmonic spectrum, by frozen waves, found no imaginary mode at its own wavevectors."]}, "run_times": {"this_property": ["Drawing of randomly displaced supercells: 1 s on 4 vCPUs (Intel Xeon).", "r²SCAN single point, 182 runs: from 8 s (24 atoms, 36 k-points) to 47 s (40 atoms, 80 k-points) on 16 vCPUs (AMD EPYC), summing to 77 min.", "phono3py, harmonic phonons, after a fit of force constants to given forces (8 atoms, 1,254 q-points): 40 s on 16 vCPUs (AMD EPYC).", "phono3py, phonon Boltzmann transport by relaxation times with three-phonon scattering, after a fit of force constants to given forces (8 atoms, 1,254 q-points): 3.7 min on 16 vCPUs (AMD EPYC).", "Together these used 22 vCPU-hours."]}}